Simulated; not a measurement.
{"formula": "Cs2MgMnBr6", "space_group": "R-3m", "property": "orbital make-up of the electronic states", "method": {"name": "r²SCAN+U+rVV10 (U = 1.7 eV on Mn), with Löwdin's projections of the states", "program": "our DFT code", "known_error": "In our tests on eleven compounds of Cr to Ni, VASP's U, which acts on other orbitals than our DFT code's, gave the d states 1 to 9 points more of the valence edge, in one made the lowest empty state another band's, and moved the d states' centre up by up to 0.4 eV and the anion's p down by up to 0.6 in the five where those were compared, while another choice of orbitals often changes a share by 10 to 60% of itself."}, "notes": ["Our DFT code projects the states on free atoms' orbitals, made orthogonal by Löwdin's method, and our own script averages over energy, so counts and shares are approximate.", "A shell's centre is the mean energy of the middle 80% of its filled states, over all its element's atoms, and its marks are the means around their 10% and 90% points. Its count includes its share of the bonds, so a formally empty shell has one too.", "Energies are from the valence-band top, and states are counted down to −12 eV, or −17 for Cs 5p and Br 4p. A shell may have gaps between its marks, so its centre is a mean and needn't be a level. Weight in a distant band can pull a mark far out, and the centre too.", "The U lowers the filled states of the shell that it acts on and raises the empty ones, so these figures depend on its size.", "The shares of the highest filled and the lowest empty state are means over any states that are degenerate with them. Those within 0.3 eV can differ, since a flatter band nearby can outweigh that state.", "The empty d shell of Cs isn't projected on, so the other atoms' shares take in part of that weight.", "These states are calculated without spin–orbit coupling, which would split Br 4p and Cs 5p.", "The remaining notes are on the crystal's structure and ground state.", "In our tests on five chlorides and bromides, the gap in r²SCAN with a U was up to 1.5 eV too narrow.", "r²SCAN+U+rVV10 can choose the wrong magnetic order, or give one to a crystal that really has none."], "caution": "Some of these results are doubtful; see the notes after them.", "values": {"filled_shells": {"Cs 5p": {"electrons_per_atom": 6.0, "centre_eV": -6.96, "lower_mark_eV": -7.0, "upper_mark_eV": -6.9}, "Mn 3d": {"electrons_per_atom": 5.2, "centre_eV": -3.26, "lower_mark_eV": -4.1, "upper_mark_eV": -1.1}, "Br 4p": {"electrons_per_atom": 5.7, "centre_eV": -1.8, "lower_mark_eV": -3.6, "upper_mark_eV": -0.7}}, "shares_within_0.3_eV_of_the_valence_band_top_percent": {"Br 4p": 76, "Mn 3d": 23, "the rest": 2}, "shares_within_0.3_eV_of_the_conduction_band_bottom_percent": {"Mn 3d": 21, "Br 4p": 8, "the rest": 71}, "shares_of_the_highest_filled_state_percent": {"Br 4p": 78, "Mn 3d": 21, "the rest": 1}, "shares_of_the_lowest_empty_state_percent": {"Br 4p": 6, "Mn 3d": 5, "the rest": 88}}, "structure": {"cell": {"a": 7.584, "c": 37.869}, "sites": [["Cs", "6c", 0, 0, 0.1255], ["Cs", "6c", 0, 0, 0.2916], ["Mg", "6c", 0, 0, 0.4139], ["Mn", "3a", 0, 0, 0], ["Mn", "3b", 0, 0, 0.5], ["Br", "18h", 0.162, 0.838, 0.4569], ["Br", "18h", 0.1663, 0.8337, 0.041]], "relaxed_in": "r²SCAN+U+rVV10 (U = 1.7 eV on Mn)", "starting_structure": "a calculated one from the Alexandria database"}, "ground_state": {"method": "r²SCAN+U+rVV10", "program": "our DFT code", "energy_above_hull_meV_per_atom": 13, "magnetic_order": "antiferromagnetic"}, "notes_on_the_results": {"notes": ["The highest energy at which Cs 5p holds most of the states is −6.85 eV, and the next band begins 2.00 eV above that.", "The rest of the states lies in shells that aren't named, such as most elements' outer s, or in no orbital, as between the atoms. At the conduction-band bottom it is so large that the named shells are a poor description. Most metals' empty p shells aren't projected on, so their neighbours' counts and shares take in part of that weight.", "The remaining notes are on the crystal's structure and ground state.", "The spins lie 7.6 Å or more apart and hardly couple, so they would be paramagnetic at all but the lowest temperatures."]}, "run_times": {"this_property": ["Our DFT code, r²SCAN+U+rVV10 single point with density of states (40 atoms, 36 k-points, 200-point k-mesh for the density of states, spin-polarised): 9.0 min on 16 vCPUs (Intel Xeon)."]}}